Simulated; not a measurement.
{"series": "Wet etching by HF, with no further water molecules: Si(OH)₃ bound to SiH₃ through a bridge", "what_changes": "the bridge", "about": "These values are gathered from the members' own records, and the series may have further members that aren't given here. A pair of members is compared in the methods that have both. The methods disagree on it if two put it in opposite orders, each by more than any stated margin, and it's otherwise too close to tell if one is within that margin. Signs are counted likewise. A percentage is null where the mean size is within the margin. Agreement between methods doesn't show that they're right.", "quantities": [{"quantity": "the free-energy barrier at 25 °C, in kJ/mol, as the largest rise from the separate reactants, their complex or an intermediate", "methods_and_checks": ["Each cluster is a free molecule, whose name gives the bond that breaks after a dash, or as atoms 1 and 2 of its SMILES, and one step's rate isn't a film's etch rate. The functionals' values are def2-TZVPD single points by PySCF 2.15.1, in SMD water unless another continuum is named, on B3LYP-D4's structures, which a learned potential proposed, and with B3LYP-D4's vibrations. Any CCSD(T) is Psi4 1.11's DLPNO, with MP2's correction to the basis limit and ωB97M-V's solvation. The separate reactants are the cluster alone, and the etchant with its waters, each at 1 mol/L but for water, which is pure. Every method's barrier is along the path whose top is the lowest found by ωB97M-V, though it may start from a minimum beside that path, and every method's highest free energy is on that same path, which needn't be the lowest by the other methods. These calculations missed their check against measurements. ωB97M-V's barriers are 13 kJ/mol (17%) off on average for molecules in water, and order 49 of 53 clearly different pairs rightly, but its differences are about as far off as the measured ones are large. Against films' etch rates it's 27 kJ/mol (30%) off for Si, Ge and their compounds, and 44 (54%) too low for metals' oxides. It orders only 24 of 35 clear pairs of films rightly, and wrongly makes nitride faster than silica in dilute HF, and Ge slower than Si in H₂O₂."], "members": [{"member": "Si(OH)₃–OSiH₃", "note": "Associative.", "ωB97M-V": 96.0, "PBE0-D3(BJ)": 97.9, "r²SCAN-D4": 89.9, "LC-ωPBE-D3(BJ)": 97.9, "CCSD(T)": 107.4, "ωB97M-V in C-PCM": 101.2}, {"member": "Si(OH)₃–NHSiH₃", "note": "Associative.", "ωB97M-V": 50.2, "PBE0-D3(BJ)": 50.6, "r²SCAN-D4": 44.7, "LC-ωPBE-D3(BJ)": 49.3, "CCSD(T)": 60.3, "ωB97M-V in C-PCM": 53.7}, {"member": "Si(OH)₃–CH₂SiH₃", "note": "Associative.", "ωB97M-V": 156.1, "PBE0-D3(BJ)": 151.3, "r²SCAN-D4": 138.9, "LC-ωPBE-D3(BJ)": 157.7, "CCSD(T)": 166.0, "ωB97M-V in C-PCM": 159.4}], "agreement": {"margin": 4.0, "all methods": {"on_each_member's_sign": {"agree": 3, "disagree": 0}, "on_each_pair's_order": {"agree": 3, "disagree": 0}}, "PBE0-D3(BJ) against ωB97M-V": {"on_each_member's_sign": {"agree": 3, "disagree": 0}, "on_each_pair's_order": {"agree": 3, "disagree": 0}, "mean_difference": -0.833, "mean_absolute_difference_as_percent_of_the_mean_size": 2.3, "mean_absolute_difference_in_changes_between_members_as_percent_of_their_mean_size": 6.3}, "r²SCAN-D4 against ωB97M-V": {"on_each_member's_sign": {"agree": 3, "disagree": 0}, "on_each_pair's_order": {"agree": 3, "disagree": 0}, "mean_difference": -9.6, "mean_absolute_difference_as_percent_of_the_mean_size": 9.5, "mean_absolute_difference_in_changes_between_members_as_percent_of_their_mean_size": 11.0}, "LC-ωPBE-D3(BJ) against ωB97M-V": {"on_each_member's_sign": {"agree": 3, "disagree": 0}, "on_each_pair's_order": {"agree": 3, "disagree": 0}, "mean_difference": 0.867, "mean_absolute_difference_as_percent_of_the_mean_size": 1.5, "mean_absolute_difference_in_changes_between_members_as_percent_of_their_mean_size": 2.6}, "CCSD(T) against ωB97M-V": {"on_each_member's_sign": {"agree": 3, "disagree": 0}, "on_each_pair's_order": {"agree": 3, "disagree": 0}, "mean_difference": 10.5, "mean_absolute_difference_as_percent_of_the_mean_size": 10.4, "mean_absolute_difference_in_changes_between_members_as_percent_of_their_mean_size": 1.4}, "ωB97M-V in C-PCM against ωB97M-V": {"on_each_member's_sign": {"agree": 3, "disagree": 0}, "on_each_pair's_order": {"agree": 3, "disagree": 0}, "mean_difference": 4.0, "mean_absolute_difference_as_percent_of_the_mean_size": 4.0, "mean_absolute_difference_in_changes_between_members_as_percent_of_their_mean_size": 1.8}}}, {"quantity": "the path's highest free energy above the separate reactants at 25 °C, in kJ/mol", "methods_and_checks": ["Each cluster is a free molecule, whose name gives the bond that breaks after a dash, or as atoms 1 and 2 of its SMILES, and one step's rate isn't a film's etch rate. The functionals' values are def2-TZVPD single points by PySCF 2.15.1, in SMD water unless another continuum is named, on B3LYP-D4's structures, which a learned potential proposed, and with B3LYP-D4's vibrations. Any CCSD(T) is Psi4 1.11's DLPNO, with MP2's correction to the basis limit and ωB97M-V's solvation. The separate reactants are the cluster alone, and the etchant with its waters, each at 1 mol/L but for water, which is pure. Every method's barrier is along the path whose top is the lowest found by ωB97M-V, though it may start from a minimum beside that path, and every method's highest free energy is on that same path, which needn't be the lowest by the other methods. These calculations missed their check against measurements. ωB97M-V's barriers are 13 kJ/mol (17%) off on average for molecules in water, and order 49 of 53 clearly different pairs rightly, but its differences are about as far off as the measured ones are large. Against films' etch rates it's 27 kJ/mol (30%) off for Si, Ge and their compounds, and 44 (54%) too low for metals' oxides. It orders only 24 of 35 clear pairs of films rightly, and wrongly makes nitride faster than silica in dilute HF, and Ge slower than Si in H₂O₂."], "members": [{"member": "Si(OH)₃–OSiH₃", "ωB97M-V": 96.0, "PBE0-D3(BJ)": 97.9, "r²SCAN-D4": 89.9, "LC-ωPBE-D3(BJ)": 97.9, "CCSD(T)": 107.4, "ωB97M-V in C-PCM": 101.2}, {"member": "Si(OH)₃–NHSiH₃", "ωB97M-V": 50.2, "PBE0-D3(BJ)": 50.6, "r²SCAN-D4": 44.7, "LC-ωPBE-D3(BJ)": 49.3, "CCSD(T)": 60.3, "ωB97M-V in C-PCM": 53.7}, {"member": "Si(OH)₃–CH₂SiH₃", "ωB97M-V": 156.1, "PBE0-D3(BJ)": 151.3, "r²SCAN-D4": 138.9, "LC-ωPBE-D3(BJ)": 157.7, "CCSD(T)": 166.0, "ωB97M-V in C-PCM": 159.4}], "agreement": {"margin": 4.0, "all methods": {"on_each_member's_sign": {"agree": 3, "disagree": 0}, "on_each_pair's_order": {"agree": 3, "disagree": 0}}, "PBE0-D3(BJ) against ωB97M-V": {"on_each_member's_sign": {"agree": 3, "disagree": 0}, "on_each_pair's_order": {"agree": 3, "disagree": 0}, "mean_difference": -0.833, "mean_absolute_difference_as_percent_of_the_mean_size": 2.3, "mean_absolute_difference_in_changes_between_members_as_percent_of_their_mean_size": 6.3}, "r²SCAN-D4 against ωB97M-V": {"on_each_member's_sign": {"agree": 3, "disagree": 0}, "on_each_pair's_order": {"agree": 3, "disagree": 0}, "mean_difference": -9.6, "mean_absolute_difference_as_percent_of_the_mean_size": 9.5, "mean_absolute_difference_in_changes_between_members_as_percent_of_their_mean_size": 11.0}, "LC-ωPBE-D3(BJ) against ωB97M-V": {"on_each_member's_sign": {"agree": 3, "disagree": 0}, "on_each_pair's_order": {"agree": 3, "disagree": 0}, "mean_difference": 0.867, "mean_absolute_difference_as_percent_of_the_mean_size": 1.5, "mean_absolute_difference_in_changes_between_members_as_percent_of_their_mean_size": 2.6}, "CCSD(T) against ωB97M-V": {"on_each_member's_sign": {"agree": 3, "disagree": 0}, "on_each_pair's_order": {"agree": 3, "disagree": 0}, "mean_difference": 10.5, "mean_absolute_difference_as_percent_of_the_mean_size": 10.4, "mean_absolute_difference_in_changes_between_members_as_percent_of_their_mean_size": 1.4}, "ωB97M-V in C-PCM against ωB97M-V": {"on_each_member's_sign": {"agree": 3, "disagree": 0}, "on_each_pair's_order": {"agree": 3, "disagree": 0}, "mean_difference": 4.0, "mean_absolute_difference_as_percent_of_the_mean_size": 4.0, "mean_absolute_difference_in_changes_between_members_as_percent_of_their_mean_size": 1.8}}}, {"quantity": "the free energy of the whole reaction with the neutral reagent, between separate molecules with no explicit water at 25 °C, in kJ/mol", "methods_and_checks": ["Each cluster is a free molecule, whose name gives the bond that breaks after a dash, or as atoms 1 and 2 of its SMILES, and one step's rate isn't a film's etch rate. The functionals' values are def2-TZVPD single points by PySCF 2.15.1, in SMD water unless another continuum is named, on B3LYP-D4's structures, which a learned potential proposed, and with B3LYP-D4's vibrations. Any CCSD(T) is Psi4 1.11's DLPNO, with MP2's correction to the basis limit and ωB97M-V's solvation. The separate reactants are the cluster alone, and the etchant with its waters, each at 1 mol/L but for water, which is pure.", "Against eight measured equilibria, ωB97M-V's net reactions are 28 kJ/mol (109%) too favourable for the four in which HF replaces a borate's OH, and 6 (47%) off on average for the rest.", "Against the NBS tables (Wagman et al., J. Phys. Chem. Ref. Data 11, Suppl. 2, 1982), ωB97M-V in SMD hydrates a lone HF 14 kJ/mol (43%) too weakly, and a water 4 kJ/mol (16%) too strongly, which by itself makes the side with HF too high."], "members": [{"member": "Si(OH)₃–OSiH₃", "ωB97M-V": -29.5, "PBE0-D3(BJ)": -27.8, "r²SCAN-D4": -32.4, "LC-ωPBE-D3(BJ)": -26.5, "CCSD(T)": -28.0, "ωB97M-V in C-PCM": -26.4}, {"member": "Si(OH)₃–NHSiH₃", "ωB97M-V": -71.6, "PBE0-D3(BJ)": -68.0, "r²SCAN-D4": -76.7, "LC-ωPBE-D3(BJ)": -66.6, "CCSD(T)": -71.5, "ωB97M-V in C-PCM": -73.3}, {"member": "Si(OH)₃–CH₂SiH₃", "ωB97M-V": -129.9, "PBE0-D3(BJ)": -123.0, "r²SCAN-D4": -136.6, "LC-ωPBE-D3(BJ)": -122.5, "CCSD(T)": -131.2, "ωB97M-V in C-PCM": -133.5}], "agreement": {"margin": 4.0, "all methods": {"on_each_member's_sign": {"agree": 3, "disagree": 0}, "on_each_pair's_order": {"agree": 3, "disagree": 0}}, "PBE0-D3(BJ) against ωB97M-V": {"on_each_member's_sign": {"agree": 3, "disagree": 0}, "on_each_pair's_order": {"agree": 3, "disagree": 0}, "mean_difference": 4.07, "mean_absolute_difference_as_percent_of_the_mean_size": 5.3, "mean_absolute_difference_in_changes_between_members_as_percent_of_their_mean_size": 5.2}, "r²SCAN-D4 against ωB97M-V": {"on_each_member's_sign": {"agree": 3, "disagree": 0}, "on_each_pair's_order": {"agree": 3, "disagree": 0}, "mean_difference": -4.9, "mean_absolute_difference_as_percent_of_the_mean_size": 6.4, "mean_absolute_difference_in_changes_between_members_as_percent_of_their_mean_size": 3.8}, "LC-ωPBE-D3(BJ) against ωB97M-V": {"on_each_member's_sign": {"agree": 3, "disagree": 0}, "on_each_pair's_order": {"agree": 3, "disagree": 0}, "mean_difference": 5.13, "mean_absolute_difference_as_percent_of_the_mean_size": 6.7, "mean_absolute_difference_in_changes_between_members_as_percent_of_their_mean_size": 4.4}, "CCSD(T) against ωB97M-V": {"on_each_member's_sign": {"agree": 3, "disagree": 0}, "on_each_pair's_order": {"agree": 3, "disagree": 0}, "mean_difference": 0.1, "mean_absolute_difference_as_percent_of_the_mean_size": 1.3, "mean_absolute_difference_in_changes_between_members_as_percent_of_their_mean_size": 2.8}, "ωB97M-V in C-PCM against ωB97M-V": {"on_each_member's_sign": {"agree": 3, "disagree": 0}, "on_each_pair's_order": {"agree": 3, "disagree": 0}, "mean_difference": -0.733, "mean_absolute_difference_as_percent_of_the_mean_size": 3.6, "mean_absolute_difference_in_changes_between_members_as_percent_of_their_mean_size": 6.7}}}]}